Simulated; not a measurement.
{"formula": "CaLaAl3O7", "space_group": "P2_1", "property": "surface energy and band edges", "of": {"face": "(0 1 0)", "terminations": ["AlO, with O at 0.49 Å beneath it as cut", "CaO, with LaO at 1.37 Å beneath it as cut"]}, "method": {"name": "r²SCAN on a slab", "program": "dft"}, "notes": ["The cut breaks 7.5 Ca–O (2.41 to 2.64 Å), 5.0 Al–O (1.75 to 1.76 Å) and 5.0 La–O (2.48 to 2.55 Å) bonds per nm², besides 2.5 Ca–O (3.06 Å) contacts, for the two new faces together.", "The slab's two sides differ, so its energy and stress are their means, and any pair of numbers is in the order of the terminations.", "The slab is bare and stoichiometric. A learned potential (PET-OMat) chose its cut.", "The remaining notes are on the crystal's structure and ground state.", "The gap in r²SCAN is typically 20 to 30% too narrow, by our tests."], "caution": "Some of these results are doubtful; see the notes after them.", "values": {"mean_surface_energy_J_per_m2": null, "ionisation_energy_eV": null, "electron_affinity_eV": null}, "structure": {"cell": {"a": 5.158, "b": 7.807, "c": 7.796, "beta": 90.33}, "sites": [["Ca", "2a", 0.0209, 0, 0.4196], ["La", "2a", 0.0043, 0.6762, 0.0959], ["Al", "2a", 0.4636, 0.194, 0.5991], ["Al", "2a", 0.4579, 0.4813, 0.8853], ["Al", "2a", 0.5007, 0.8364, 0.757], ["O", "2a", 0.2064, 0.9734, 0.1057], ["O", "2a", 0.2004, 0.6922, 0.3877], ["O", "2a", 0.3109, 1.0043, 0.6728], ["O", "2a", 0.298, 0.4148, 0.0762], ["O", "2a", 0.3174, 0.233, 0.4002], ["O", "2a", 0.3061, 0.6799, 0.8534], ["O", "2a", 0.3183, 0.3487, 0.7311]], "relaxed_in": "r²SCAN", "starting_structure": "a calculated one from the Materials Project", "slab": {"atoms": 72, "thickness_A": 23.4, "surface_cell": {"a": 5.16, "b": 7.8, "gamma": 90.3}}}, "ground_state": {"method": "r²SCAN", "program": "dft", "energy_above_hull_meV_per_atom": 10, "magnetic_order": "none"}, "notes_on_the_results": {"notes": ["As cut, the slab has an electric field inside, from a polar cut or from charge that passes between its sides, and it wasn't relaxed. Another termination of this face needn't have one. Such a field tilts a slab's levels, and makes its energy depend on its thickness. So its figures are unreliable, and none is given as a value."], "on_the_method": {"known_error": "None applies, since it gives no value."}}, "run_times": {"this_property": ["The learned potential PET-OMat, first guess at the structure, which DFT may not use (24 atoms): 9 s on 4 vCPUs (Intel Xeon).", "The learned potential PET-OMat, screening and relaxations of candidate slabs, 4 runs (at most 128 atoms): from 84 s (1 face) to 10 min (14 faces) on 16 vCPUs, summing to 21 min.", "r²SCAN relaxation in a fixed cell, 2 runs (cell with vacuum): 70 s (48 atoms, 9 k-points, 6 steps) and 2.6 min (72 atoms, 6 k-points, 5 steps) on 4 vCPUs (Intel Xeon 6975P-C).", "r²SCAN relaxation in a fixed cell, 6 runs (cell with vacuum): from 24 s (48 atoms, 12 k-points, 6 steps) to 90 s (120 atoms, 6 k-points, 6 steps) on 16 vCPUs, summing to 4.3 min.", "r²SCAN single point, 9 runs: from 18 s (24 atoms, 54 k-points) to 2.7 min (72 atoms, 9 k-points, cell with vacuum) on 4 vCPUs, summing to 6.6 min.", "r²SCAN single point, 12 runs: from 15 s (48 atoms, 12 k-points, cell with vacuum) to 4.0 min (72 atoms, 77 k-points, cell with vacuum) on 16 vCPUs, summing to 11 min.", "r²SCAN single point with band energies, 4 runs (cell with vacuum): from 50 s (72 atoms, 9 k-points, bands at 16 k-points) to 93 s (120 atoms, 9 k-points, bands at 14 k-points) on 16 vCPUs (AMD EPYC), summing to 4.2 min.", "r²SCAN single point with band energies, 2 runs (24 atoms, bands at 1 k-point): 11 s (16 k-points) and 14 s (24 k-points) on 4 vCPUs (AMD EPYC).", "HSE06 single point, 5 runs: from 17 s (24 atoms, 16 k-points) to 90 s (72 atoms, 4 k-points, cell with vacuum) on 16 vCPUs (AMD EPYC), summing to 4.2 min.", "Together these used 13 vCPU-hours.", "These runs were for 6 cuts of its faces together."]}}